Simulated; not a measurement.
{"formula": "TaNi5Zn2", "space_group": "I4/mmm", "property": "optical response and colour of a metal", "method": {"name": "r²SCAN", "program": "dft", "known_error": "In our tests on 21 metals, its reflectance near 633 nm missed the measured one by 4 percentage points in the median, but by 19 to 28 in copper, TiN and AuAl₂, and in an earlier test by 38 in VN."}, "notes": ["The spectrum is that of independent particles, without local fields or spin–orbit coupling. The free electrons' damping isn't calculated, but taken as 0.1 eV. The transitions between bands are smeared by 0.1 eV, and their lifetimes, which would smooth peaks and dips, are left out.", "A reflectance is a flat surface's at normal incidence, and the colour is that of its mirror reflection in daylight. They and ε are means over polarisations. The film is free-standing and has that mean ε, and the sunlight is AM1.5G. The sphere is far smaller than the wavelength, and a value for a range is a mean over photon energy.", "The lowest plasmon is taken as the first energy at which ε₁ rises through zero with an ε₂ under 2, or under 5 if that zero is sharp. The strongest peak of energy loss can lie far higher. Over 8 eV ε₁ often grazes zero, so the plasmon can be many eV wide, and another zero could have counted. Its energy hasn't been tested against measurement."], "values": {"unscreened_plasma_energy_of_free_electrons_eV": 3.16, "least_unscreened_plasma_energy_over_polarisations_eV": 2.75, "polarisation_of_plasmon_and_onset": "across c", "lowest_plasmon_eV": 15.48, "interband_onset_eV": null, "reflectance_percent": {"450 nm": 60, "550 nm": 67, "633 nm": 63, "650 nm": 61}, "permittivity_at_633_nm": {"ε1": 5.6, "ε2": 47}, "interband_ε2": {"0.5 eV": 60, "0.75 eV": 26, "1 eV": 32, "1.25 eV": 37, "1.5 eV": 33, "2 eV": 45, "3 eV": 18, "5 eV": 8.0}, "colour_CIELAB": {"L*": 85, "a*": -3, "b*": 5, "C*": 6}, "sunlight_absorbed_by_an_opaque_piece_percent": 40, "daylight_through_a_10_nm_film_percent": 12, "width_of_hyperbolic_range_eV": 0.0, "absorption_of_a_small_sphere_in_water_um2_per_um3": {"400 to 700 nm": 9.9, "700 to 1350 nm": 3.1}, "mean_interband_ε2_from_800_to_2500_nm": 34}, "structure": {"cell": {"a": 3.665, "c": 14.05}, "sites": [["Ta", "2a", 0, 0, 0], ["Ni", "2b", 0, 0, 0.5], ["Ni", "8g", 0, 0.5, 0.126], ["Zn", "4e", 0, 0, 0.253]], "relaxed_in": "r²SCAN", "starting_structure": "a calculated one from the Alexandria database"}, "ground_state": {"method": "r²SCAN", "program": "dft", "energy_above_hull_meV_per_atom": 0, "magnetic_order": "none"}, "notes_on_the_results": {"notes": ["The free electrons' plasma energy is 3.16 eV (3.3 across c and 2.8 along c). The plasmon is given for light polarised across c, where the crystal conducts best. That polarisation's ε₁ first rises through zero at 0.61 eV, but with an ε₂ of 30 that is too damped to count as a plasmon. The lowest zero that is sharp, or has little loss, is the plasmon at 15.48 eV.", "Up to 8 eV, the mean ε₂ of the transitions between bands has a local peak of 46 at 2.0 eV. For light polarised across c, the ε₂ of the transitions between bands is already over 1 at 0.3 eV, the lowest energy that is looked at, so no onset is given. A clear window, in which it stays under 1 just above the plasmon, is looked for only where the plasmon lies under 5 eV.", "At 633 nm, by axis, ε is 16 + 33i across c and −15 + 74i along c. Depending on the polarisation, it reflects 57% across c and 75% along c, a contrast of 18 points.", "The absorption of a small sphere of it in water has no strong, clear peak between 0.5 and 5 eV, but rises to 66 μm² per μm³ by 5 eV. The sphere's plasmon needs ε₁ near −3.5 and a small ε₂.", "From 1.91 eV to 2.27 eV, ε₁ is negative for one polarisation and positive for another, and that is the widest of several such stretches. But to count as hyperbolic it has to be larger in size than ε₂ in both, and no such range is 0.05 eV wide. Within that stretch it comes nearest at 2.01 eV, where ε is 14 + 35i across c and −25 + 64i along c."]}, "run_times": {"this_property": ["r²SCAN single point with independent-particle optics (8 atoms, 675 k-points, 126 bands, k·p interpolation between the k-points): 2.2 min on 4 vCPUs (AMD EPYC)."]}}